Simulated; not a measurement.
{"step": "RuCp2* → Ru(Cp)* + (Cp)*", "covered_by": "Al*, 24 in the cell, or 14.9 a nm²", "abbreviations": {"Cp": "cyclopentadienyl, C5H5"}, "face": "RuAl(100)", "about": "Part of a network of reactions for the thermal atomic layer deposition of RuAl on itself. The slab was cut from the crystal at rev-vdW-DF2's lattice (a = 2.993 Å), and is 8.8 Å thick, with its lowest 57% of atoms held and Al outermost. In rev-vdW-DF2 it had the lowest surface energy of 8 endings of 5 low-index faces that aren't polar, each in its smallest cell, at chemical potentials midway between those of the film's equilibria with its two neighbouring solids. In rev-vdW-DF2's tests of this slab with Cl, CO and an adatom, a finer k-mesh than the energies' moved an energy of adsorption by up to 0.02 eV (0.9%), a wider cell (where the site was the same) by 0.02 eV (0.9%), and more held layers by 0.02 eV (1.2%), where the percentages are of those energies' mean size.", "method": "Plane-wave PAW DFT in our DFT code. rev-vdW-DF2 made the structures and vibrations, from starts that learned potentials proposed, and r²SCAN+rVV10, optB88-vdW and RPBE are single points on those structures. optB88-vdW is close kin to rev-vdW-DF2, so their agreement shows little. RPBE has no dispersion, so it binds large fragments too weakly, to the slab and to each other. A star marks what is adsorbed. Energies are electronic, with no zero-point energy unless they say so. PET-MAD ran with D3 dispersion. The slab is Al72Ru54, with its lowest 72 atoms held, in a cell of 1.61 nm² by 30 Å, with a dipole correction. Its k-mesh is 2×2 shifted for structures and 3×3 for energies, which are extrapolated from a Gaussian smearing of 0.2 eV. Each energy had a search for lower electronic states. rev-vdW-DF2's also tested for a magnet, and the other methods have spin only where it found one. In a bond or a structure the slab's atoms are marked (s) and the layer's (l), and z is from the slab's highest atom under the layer alone. Atoms count as bonded within 1.22 times the sum of their covalent radii plus 0.1 Å, and hollows of different stacking aren't told apart. Wavenumbers are with the slab held still, so by the reduced mass the stretch of a bond to one of its atoms is too low, by up to about half where that atom is much the lighter. The layer is held still too, so the stretch of a heavy atom's bond to one of its light atoms can be several times too low. The layer serves as the surface. Its atoms stay near their places in the lowest arrangement found in which all touch the slab, and none of the slab's moves by over about 1.8 Å. Each energy is taken against that layer alone. Whatever the equation names is added to the whole layer. Whether such a layer would form, or last at a process's temperature, isn't tested here. Each reactant and product is at its lowest found, in a cell of its own with the whole layer.", "the_layer_alone_in_rev-vdW-DF2": {"copies_by_their_bonds": {"Al to 4 Al and 1 Ru": 12, "Al to 4 Al": 6, "no bond to the slab": 6}, "contacts_of_bonding_length_between_copies": {"Al–Al": 60}}, "search": "The learned potential PET-MAD began 32 scans, and refined the lowest. DFT tried 1 of its lowest paths, and a lower one may exist. Moves between sites are taken to be faster than the step.", "known_errors": ["Against 15 barriers of small molecules on Ru, Rh, Ir and NiAl, derived from measurements (three are those of functionals that match molecular beams, one of them RPBE), the mean absolute error was 0.41 eV (46% of the mean size) in rev-vdW-DF2, 0.50 (55%) in r²SCAN+rVV10, 0.35 (39%) in optB88-vdW and 0.16 (18%) in RPBE. On average rev-vdW-DF2 put the 7 from the gas 0.56 eV (77%) too low, the 5 splittings on the surface 0.29 eV (31%) too low and the 3 recombinations 0.28 eV (22%) too high. In rev-vdW-DF2, 29 differences between them of over 0.2 eV (0.87 on average) were 58% off, and 86% had the right sign. So rev-vdW-DF2 missed our pass mark (0.2 eV and 25%, with differences under 50% off and 85% right in sign). RPBE met it. Trends between faces are barely tested. No measured case had a halogen, a precursor or a large ligand, or was on Mo or a silicide.", "In all 26 whole reactions that were checked against tabulated enthalpies (of metal halides, carbonyls and RuO₄), all four methods put the way from the gaseous precursor to the film too far uphill, by a mean 1.6 to 1.9 eV a molecule (47% to 57% of the mean size). Their spread doesn't show this error, and how it's shared among the steps is unknown.", "That check is of clean faces. Among spectators only two values were checked, water's binding among O on Ru and CO's barrier to burning among O on Rh (with 0.44 of a layer, against the measured 0.5), and the mean absolute error was 0.18 eV (20% of the mean size) in rev-vdW-DF2, 0.33 (37%) in r²SCAN+rVV10, 0.18 (21%) in optB88-vdW and 0.27 (30%) in RPBE. These are too few for a pass.", "A lower arrangement may exist. A fragment that is no step's reactant has seldom had such a start.", "Of 161 random states and tops on covered faces, a search twice as long from another seed found one lower by over 0.1 eV for 29 (18%), by 1.12 eV at most, and only a higher one for 25. It found one for 1 of the 2 that had none.", "In 14 random cases with no spin in the narrower cells, VASP's r²SCAN+rVV10 gave the saddles' heights over their two ends within 0.008 eV of this program's on average (1.0% of their mean size), and 0.04 eV at worst."], "outcome": "The top is a saddle that was converged on DFT's forces, with a negative curvature along its mode. DFT relaxations from its two sides gave the structures before and after it. Those could stop at 0.05 eV/Å, so either may be a shelf and no true minimum. It's the highest point of a path of several stages, not all of which DFT followed. The reactants are still whole on both sides of this saddle, so it only changes how they're bound. A further search went on from there towards the products, and its top lies 0.57 eV lower in rev-vdW-DF2.", "top_above_the_reactants_eV": {"covered": {"rev-vdW-DF2": 0.11, "r²SCAN+rVV10": 0.1, "optB88-vdW": 0.09, "RPBE": 0.08, "range": "0.03 eV, of values near zero (0.02 eV without RPBE)"}, "clean": {"rev-vdW-DF2": 1.72, "r²SCAN+rVV10": 1.97, "optB88-vdW": 1.66, "RPBE": 2.08}}, "top_above_the_free_molecule_eV": {"covered": {"rev-vdW-DF2": -0.57, "r²SCAN+rVV10": -0.66, "optB88-vdW": -0.73, "RPBE": 0.54, "range": "1.27 eV, 203% of their mean size (0.16 eV without RPBE)", "signs": "differ, but only by RPBE's"}, "clean": {"rev-vdW-DF2": 1.18, "r²SCAN+rVV10": 1.38, "optB88-vdW": 1.03, "RPBE": 2.25}}, "rise_of_the_top_from_the_clean_face_eV": {"rev-vdW-DF2": -1.76, "r²SCAN+rVV10": -2.04, "optB88-vdW": -1.77, "RPBE": -1.71, "range": "0.33 eV, 18% of their mean size (0.28 eV without RPBE)", "signs": "agree"}, "rates": {"about": "By transition-state theory, at kT/h over the highest in free energy of the top and the two sides, with no tunnelling, diffusion or count of equivalent paths. Where two fragments meet, a constant is per site, and is to be multiplied by both coverages. The adsorbate's atoms vibrate harmonically on a rigid slab, with imaginary modes and those under 50 cm⁻¹ raised to that, which understates the entropy of what is loosely bound. They leave out the layer's own vibrations and the entropy of its arrangements. The products apart have no energy here, so no rise to them is counted.", "°C": [200, 300, 400], "forward": {"rev-vdW-DF2_zero_point_change_to_the_top_eV": -0.02, "rev-vdW-DF2_prefactor_over_the_top_at_300_°C_per_s": "5.3e+12", "log10_rate_constant_per_s": {"rev-vdW-DF2": [11.8, 12.0, 12.1], "r²SCAN+rVV10": [11.9, 12.1, 12.2], "optB88-vdW": [11.9, 12.1, 12.2], "RPBE": [12.0, 12.2, 12.3], "range": [0.2, 0.2, 0.2], "range_without_RPBE": [0.1, 0.1, 0.1]}}, "from_the_gas": {"about": "Of an ideal gas that is trapped at every collision, and then either leaves or takes this step, on 15 sites a nm².", "collisions_per_site_and_s_at_10_Pa": [5300.0, 4800.0, 4500.0], "log10_chance_per_collision": {"rev-vdW-DF2": [0.0, 0.0, 0.0], "r²SCAN+rVV10": [0.0, 0.0, 0.0], "optB88-vdW": [0.0, 0.0, 0.0], "RPBE": [-9.4, -8.3, -7.4], "range": [9.4, 8.3, 7.4], "range_without_RPBE": [0.0, 0.0, 0.0]}}}, "in_rev-vdW-DF2": {"apart": {"RuCp2*": "Ru to 2 Al"}, "along_the_path": {"before": {"eV_against_the_top_on_the_structures_mesh": -0.1, "parting_Ru1–C18_Å": 2.15, "bonded": "Ru to 2 Al"}, "top": {"eV_against_the_top_on_the_structures_mesh": 0.0, "parting_Ru1–C18_Å": 2.22, "bonded": "Ru to 2 Al"}, "after": {"eV_against_the_top_on_the_structures_mesh": -0.02, "parting_Ru1–C18_Å": 2.27, "bonded": "Ru to 2 Al"}}, "at_the_top": {"bonds_to_the_slab_Å": {"Ru1–Al(l)": [2.49, 2.49]}, "own_bonds_Å": {"Ru1–C2": 2.21, "Ru1–C4": 2.3, "C2–C4": 1.44, "Ru1–C6": 2.3, "C4–C6": 1.41, "Ru1–C8": 2.21, "C6–C8": 1.44, "Ru1–C10": 2.21, "C2–C10": 1.43, "C8–C10": 1.44, "C12–C14": 1.39, "C14–C16": 1.42, "Ru1–C18": 2.22, "C16–C18": 1.43, "Ru1–C20": 2.32, "C12–C20": 1.45, "C18–C20": 1.44}, "bader_charge_e": -0.87, "bader_charges_e": {"Ru1": -0.44, "C2": -0.11, "C4": -0.07, "C6": -0.07, "C8": -0.11, "C10": -0.11, "C12": -0.04, "C14": -0.04, "C16": -0.06, "C18": -0.15, "C20": -0.14}, "work_function_eV": {"the_layer_alone": 4.27, "with_it": 3.68}, "wavenumbers_cm-1": "82i 31 40 51 56 85 99 106 144 170 201 296 336 347 365 553 561 566 585 721 782 787 795 797 802 806 812 823 829 832 880 887 887 977 980 998 1009 1035 1040 1044 1046 1101 1105 1239 1242 1317 1336 1338 1342 1382 1390 1419 1449 3060 3088 3088 3107 3116 3128 3130 3132 3144 3157", "structure_Å": "Ru1 0.00 0.00 5.15; C2 2.00 -0.49 5.95; H3 2.92 0.04 5.69; C4 1.18 -0.26 7.11; H5 1.33 0.53 7.84; C6 0.13 -1.20 7.11; H7 -0.67 -1.26 7.83; C8 0.28 -2.04 5.95; H9 -0.33 -2.91 5.70; C10 1.48 -1.64 5.26; H11 1.91 -2.12 4.39; C12 -2.26 0.94 6.91; H13 -2.95 0.31 7.48; C14 -1.35 1.84 7.45; H15 -1.15 2.01 8.50; C16 -0.60 2.39 6.37; H17 0.21 3.11 6.44; C18 -1.14 1.90 5.13; H19 -1.09 2.44 4.18; C20 -2.11 0.91 5.47; H21 -2.88 0.53 4.80; Al(l) 1.15 1.00 3.18; Al(l) -1.03 -1.14 3.18"}}, "notes": ["RuCp2* is bound differently on the clean face (no bond to the slab), so the two faces' values are of unlike states.", "On the clean face, the saddle's mode hardly changes the reacting Ru–C distance, so it's mainly another motion, such as a turn, a slide or an approach to the slab.", "The two faces' tops are bound in unlike ways, so their difference includes a change of path.", "In RPBE the reactant lies above the free molecule at this structure, so barriers and rates from that state mean little there."], "doubts": ["Some of these results are doubtful; see the notes after them."], "notes_on_the_results": {"doubts": ["The layer itself may not last. In rev-vdW-DF2 a structure of it in which a copy rose out of contact with the slab lay 0.27 eV lower, and was set aside."]}, "run_times": ["a search for a fragment's layers with the learned potential PET-MAD (162 atoms): 1,801 s on 16 vCPUs (AMD EPYC).", "anneals by molecular dynamics, and relaxations with a learned potential, and not DFT (150 atoms): 136 s on one shared H100.", "relaxations with a learned potential, and not DFT (150 atoms): 1 s on one shared H100.", "rev-vdW-DF2 relaxation of a slab in our DFT code, 4 runs (150 atoms): 68 to 233 s each on 16 vCPUs (AMD EPYC, Intel Xeon).", "rev-vdW-DF2 single point on a slab in our DFT code, with a search for lower electronic states, 4 runs (150 to 171 atoms): 82 to 909 s each on 16 vCPUs (AMD EPYC, Intel Xeon).", "a search for a fragment's poses with the learned potential PET-MAD (171 atoms): 1,874 s on 16 vCPUs (AMD EPYC).", "a search for a step's saddles with the learned potential PET-MAD, 2 runs (171 atoms): 3,830 to 5,890 s each on 16 vCPUs (Intel Xeon).", "rev-vdW-DF2 search for a saddle and its ends in our DFT code, with the learned potential PET-MAD choosing the steps, 2 runs (171 atoms): 3,047 to 3,550 s each on 16 vCPUs (AMD EPYC, Intel Xeon).", "r²SCAN+rVV10 single point on a slab in our DFT code, with a search for lower electronic states, 2 runs (150 to 171 atoms): 328 to 655 s each on 16 vCPUs (AMD EPYC, Intel Xeon).", "optB88-vdW single point on a slab in our DFT code, with a search for lower electronic states, 2 runs (150 to 171 atoms): 132 to 163 s each on 16 vCPUs (AMD EPYC).", "RPBE single point on a slab in our DFT code, with a search for lower electronic states, 2 runs (150 to 171 atoms): 90 to 108 s each on 16 vCPUs (AMD EPYC, Intel Xeon).", "rev-vdW-DF2 force constants of an adsorbate by finite differences in our DFT code, 4 runs (171 atoms): 924 to 4,055 s each on 16 vCPUs (AMD EPYC, Intel Xeon)."]}